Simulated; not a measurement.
{"film": "Co", "face": "Co(0001)", "precursor": "CoCp2", "co_reactants": ["(CH3)3CNH2"], "abbreviations": {"CpH": "cyclopentadiene, C5H6", "Cp": "cyclopentadienyl, C5H5"}, "about": "A calculated cycle of thermal atomic layer deposition (ALD), in growth on one face of the film itself, so it says nothing of nucleation on another material. Its values are calculated, and use a measurement only where they say so. The precursor and the process may never have been tried, and volatility wasn't calculated. * marks an adsorbed species, (g) a gas and (s) a solid. Formulas show which atoms are joined, and no multiple bonds.", "caveat": "In rev-vdW-DF2's tests of this slab with Cl, CO and an adatom, a finer k-mesh than the energies' moved an energy of adsorption by up to 0.02 eV (1.2%), a wider cell (where the site was the same) by 0.01 eV (0.7%), and more held layers by 0.02 eV (0.9%), where the percentages are of those energies' mean size. r²SCAN+rVV10 makes the clean slab a stronger magnet than rev-vdW-DF2 does (1.80 μB an atom against 1.67), and can stand apart on it: counted from CH₄ and H₂, it puts a C atom 0.67 eV higher, against at most 0.13 on the pure metals without spin.", "series": ["Thermal ALD on Co(0001) with (CH3)3CNH2, in which the metal's precursor changes", "Thermal ALD on Co(0001) from CoCp2, in which the co-reactant changes", "Thermal ALD from CoCp2 and (CH3)3CNH2, in which the film or its face changes"], "conditions": "CoCp2 at 10 Pa for 2 s, then (CH3)3CNH2 at 100 Pa for 10 s, each followed by 5 s in vacuum.", "method": {"slab": "The slab was cut from the crystal at rev-vdW-DF2's lattice (a = 2.478, c = 4.003 Å), and is 6.0 Å thick, with its lowest 50% of atoms held. It's a magnet in rev-vdW-DF2, with up to 1.7 μB on an atom, and the learned potentials that proposed its structures take no spin.", "dft": "Plane-wave PAW DFT in our DFT code. Each adsorbed fragment and each step was calculated alone on a slab about 11 to 14 Å wide. Learned potentials proposed poses and paths, and rev-vdW-DF2 gave the structures and the adsorbates' harmonic vibrations. r²SCAN+rVV10, optB88-vdW and RPBE are single points on those. optB88-vdW is close kin to rev-vdW-DF2, so their agreement shows little. RPBE has no dispersion, and can leave a molecule unbound on those structures, which acts as a false barrier to its landing, so its kinetics means little for bulky precursors.", "network": "The steps were listed by rule: the loss of each ligand, the scissions of small fragments, chosen transfers of H and of ligands, and the ways to volatile products. A step outside that list may be faster. A metal complex or silane that any of our cycles doses is taken only in the pose in which it lands, even where a step makes it on the face. Some have a form that is lower by 0.2 to about 2 eV, so such a step can be far too slow. A larger ligand breaks down only by the one or two routes that a rough search with the learned potential PET-MAD found easiest, and takes H in one order. That choice matters: for one Ru precursor, adding other cycles' carbon fragments cut the growth 7 to 600 times, and the precursor's own deposition thousands of times.", "rates": "Harmonic transition-state theory, on the adsorbates' own modes less a saddle's lowest, with those under 50 cm⁻¹ raised to that, and ideal gases with their full entropy. There's no tunnelling, and equivalent paths count once. Diffusion and a molecule's landing in its adsorbed state are assumed to have no barrier. An atom joins or leaves a solid, with no barrier, as a bare adatom. On a flat face a lone one usually lies well above the solid, so the last ligand may leave more easily at a real step or island. A metal atom can also do so with one of the face's O, as at a kink, and in a further run with one halogen. Either can give etching, which may or may not be real. Where DFT's layers of a compound film's own elements, or of Al or Zn, gather into islands, atoms also pass straight between those and the solids, which can speed etching as well as growth, though a step's values are a lone adatom's. Other atoms first have to leave theirs.", "simulation": "Our own mean-field rate equations, with 15 sites a nm² and nothing fitted to measurements, ran from the clean face for up to 100 cycles. Residues can go on building up for thousands, so even a growth that isn't marked as still changing may later fall, or stop. By-products never return, one with a metal, Si or B but no C or H leaves no faster than its vapour pressure in that functional allows (where it isn't also a reactant, and the calculated solids and 100 Pa of O2 can make it up; RPBE's is often many powers of ten above the others', and can give false etching), and the face keeps its structure. In a cycle, residues stay on top and block the face, and a solid that their chemical potentials favour is only noted. The precursor was also run by itself, on the steps that all its cycles on this face share, and once more with its metal's carbides, nitrides, oxides and phosphides free to grow and one atomic layer of the film within reach. Any carbon of its own can also become graphite, with no barrier, in a third such run, and in no other. In those three its own O, and its N except on a nitride, are crowded as its other fragments are. No other solid has a surface of its own, so the model can miss the growth of an oxide that ends a real window. The cycles ended sooner only where they repeated exactly, or were very slow to integrate. Any others are marked as still changing if their deposit varied by over 5% plus 0.005 atoms a nm² in the last 30, unless they swing. A swing's mean can depend on the time steps. Bare foreign adatoms that are under 1e-20 a site name no solid, unless the face also holds islands of them, or bare carbon chains.", "crowding": "A fragment's binding weakens as in DFT's layers of it, or of one with the same two or more atoms other than H, and steeply beyond the densest, which a small cell can make too sharp for a large ligand. Any other, and NH3, is raised by the layer's spreading pressure times its van der Waals footprint, and if it's volatile by at most its binding. Any attraction in DFT's layers is left out, unless single atoms gather into islands. A gas with a calculated vapour pressure counts as volatile above 1e-4 Pa, a sharp switch that can itself start or stop the growth. Only this cycle's own layers lend their curves, so another cycle on this face may crowd the same fragment differently. A molecule that may lie on top of the layer takes almost no room, so one that evaporates slowly can pile up past a layer. A metal complex's saddle is raised as its reactants are, and any other by the mean of its two sides. There are no hydrogen bonds between unlike species, so NH3 and H2O are hindered too much. In 5678 of our rev-vdW-DF2 calculations of a fragment or a saddle in a layer of another, made after this rule was chosen, the mean rise was 0.52 eV, and 0.80 eV by this rule, whose mean error was 0.50 eV (77% of the rises' mean size). 40% of those layers were of O, CO, Cl or F, and 75% on pure metals. A full layer can jam, since a step's products need their whole size in it, which can give a false lack of growth. Growth can be very sensitive to those sizes: making one residue 7% smaller cut one cycle's a hundredfold, and giving fragments that differ only in H their own sizes, in place of one, moved some onsets by over 200 K, in several functionals alike. The model also assumes that H crowds only H, that bare metal atoms crowd only each other, that a co-reactant's own O, N, halogen, Si, B, Al or Zn species crowd only each other (but for O beside a halide or oxide precursor), and that all the rest crowd each other. In DFT's layers those groups do crowd each other. The assumption stands in for a real layer's defects and for reactions on top of it, so the groups' amounts can add up to more than a real face holds. One further run has a single group. Where a layer was calculated in two cells, and its lone fragment binds more strongly in the wider one than in the narrower, that gain is left out, as is any smaller repulsion."}, "checks_against_measurements": ["This model missed our pass mark against published processes (70% of each outcome right, and temperatures within 50 K, better than guessing their median and 75% in order). So did an earlier version, whose cases guided its changes. It ran at its own doses, on flat faces, and is fitted to no case, but wasn't built blind to any. Growth counted, self-limited or not, at any temperature that the paper tried, unless one foreign solid stayed favoured. The figures are rev-vdW-DF2's. Its new cases are too few for a pass. Of 6 processes that grew the metal, it grew it in 3, but all of those are just old cases with one more dose. In 6 that grew an oxide or a nitride, it grew no metal, but nothing else either. For 7 precursors, its temperatures of decomposition were a mean 219 K from the published ones (42% of the absolute temperature; +162 K with its sign), or 120 K (23%; +40 K) if their carbon can become graphite, against 85 K for guessing their median. Many of the published ones are only upper bounds, and one is disputed. On the old cases, which are no test of the changes, it grew the metal in 19 of the 24 that did (RPBE in 4, and rev-vdW-DF2 in 2 if every adsorbate crowds every other), and wrongly in 3 of the 11 that didn't. It was off by 78 K (16%; +58 K) in 18 lowest reported temperatures of growth, against 47 K for guessing, and by 267 K (50%; +255 K) in 8 of decomposition, or 126 K (24%; +37 K) with graphite, against 86 K. Temperatures outside 50 to 650 °C count as those ends, and without graphite 9 of the 15 precursors didn't decompose below 650 °C. Most of the processes that grew the metal burn the ligands of Ru, Rh or Ir, and none confirms the model's growth from a chloride, or of a silicide or an aluminide.", "The model also missed our pass mark on published processes for Co, Cu, Ni, Pt, W and four nitrides, with no silicide or aluminide among them. They were listed beforehand, but the model was then changed after runs on closely related cycles, and a few weren't calculated. In rev-vdW-DF2 it grew the metal in 13 of 15 that did (7 if every adsorbate crowds every other, and 4 in RPBE), though two of those were only a Cu precursor's own decomposition. The count stayed at 13 until more of nitrogen's steps were added, which made it 14, but that came after these results had been seen, so the gain is no test. It grew the metal in just 2 of 12 more that had been set aside as poorer tests. It grew a conducting nitride in 2 of 10 that did, and only from 450 °C. Of 28 that gave an oxide, another nitride or nothing, it wrongly grew the conductor in 11 (4 with that crowding), and nothing in 14. With O₂ or O₃ as the only co-reactant, all 12 processes of Co, Cu, Ni and W really gave oxides, but it gave the metal in 7. It was off by a mean 122 K (23% of the absolute temperature; +89 K with its sign) in 11 lowest reported temperatures of growth, most of all on the nitrides, against 79 K for guessing their median. In 11 temperatures of decomposition, many only bounds and none on Cu or Ni, it was off by 264 K (51%; +264 K), or 135 K (26%; +84 K) with graphite, against 66 K. Those figures count as 650 °C the 2 that didn't grow below that, and the 7 that didn't decompose (1 with graphite).", "Against the tabulated enthalpies of 26 whole reactions of 12 precursors (halides, carbonyls and RuO₄), for each molecule of precursor, the mean absolute error was 1.57 eV (47% of the mean size) in rev-vdW-DF2, 1.59 (47%) in r²SCAN+rVV10, 1.94 (57%) in optB88-vdW and 1.76 (52%) in RPBE. Every one was too far uphill in every method, so the methods' spread doesn't show this error. VASP repeated three of them in all but RPBE, and was a further 0.05 to 0.36 eV uphill (2% to 13% of the error). In rev-vdW-DF2, 93 differences between them of over 0.3 eV (5.1 on average) were 15% off, and 95% had the right sign. So rev-vdW-DF2 missed our pass mark (0.5 eV and 15%). For 3 that burn two precursors' ligands, the mean absolute error was 5.53 eV (8.9% of the mean size) in rev-vdW-DF2, 4.46 (7.1%) in r²SCAN+rVV10, 5.67 (9.1%) in optB88-vdW and 4.88 (7.8%) in RPBE. So rev-vdW-DF2 missed our pass mark (the same).", "Against 15 barriers of small molecules on Ru, Rh, Ir and NiAl, derived from measurements (three are those of functionals that match molecular beams, one of them RPBE), the mean absolute error was 0.41 eV (46% of the mean size) in rev-vdW-DF2, 0.50 (55%) in r²SCAN+rVV10, 0.35 (39%) in optB88-vdW and 0.16 (18%) in RPBE. On average rev-vdW-DF2 put the 7 from the gas 0.56 eV (77%) too low, the 5 splittings on the surface 0.29 eV (31%) too low and the 3 recombinations 0.28 eV (22%) too high. In rev-vdW-DF2, 29 differences between them of over 0.2 eV (0.87 on average) were 58% off, and 86% had the right sign. So rev-vdW-DF2 missed our pass mark (0.2 eV and 25%, with differences under 50% off and 85% right in sign). RPBE met it. Trends between faces are barely tested. No measured case had a halogen, a precursor or a large ligand, or was on Mo or a silicide.", "Against 9 binding energies of H, O and small molecules on Ru, Rh and Ir, derived from measurements, the mean absolute error was 0.33 eV (29% of the mean size) in rev-vdW-DF2, 0.49 (43%) in r²SCAN+rVV10, 0.33 (29%) in optB88-vdW and 0.29 (25%) in RPBE. In rev-vdW-DF2, all of them were too strong. RPBE's error is mostly that of NH₃ and two alkanes, which it binds too weakly or not at all. In rev-vdW-DF2, 7 differences between them of over 0.2 eV (0.61 on average) were 25% off, and 100% had the right sign. So rev-vdW-DF2 missed our pass mark (0.2 eV and 25%, with differences under 50% off and 85% right in sign). Trends between faces are barely tested. No measured case had a halogen, a precursor or a large ligand, or was on Mo or a compound."], "this_network": {"fragments": 87, "steps": {"with a saddle": 125, "with an estimated top": 2, "left out for want of a value": 1}, "layers": 13, "left_out": ["CH3NH2* → CH3* + NH2*"]}, "how_steps_are_given": "Each functional's list is the reaction energy and the barrier (electronic, in eV), and log10 of the rate constant per second at 200, 300 and 400 °C. All are for the bare face, and count from reactants that lie apart, so crowding changes them. A rate is the constant times each reactant's coverage, and a landing's is for one site at its dose's pressure. The bonds and the prefactor are rev-vdW-DF2's, and the prefactor goes with the electronic barrier at 300 °C. The lists of fastest steps rank only scissions, chosen transfers and desorption, and not additions or most other reverse steps, which may be faster.", "cycle": {"simulation": "rev-vdW-DF2's at 400 °C", "outcome": "no growth of Co, with solid C favoured", "route": "A closed route for one unit of film, which doesn't run at any useful rate. It's pieced together from the commonest steps in any of that simulation's cycles, with a preference for taking up a co-reactant and for ordinary by-products. It builds more of a large ligand than it takes up, by running that ligand's breakdown backwards. That is unlikely to be real, as the listed steps can make few other large molecules.", "net": {"reaction": "CoCp2(g) + 5/7 (CH3)3CNH2(g) → Co(s) + 15/7 CpH(g) + 5/7 CH3C(CH2)NH2(g)", "electronic energy, and free energy at 200, 300 and 400 °C with each gas at 1 bar, in eV": {"rev-vdW-DF2": [0.94, -0.04, -0.23, -0.41], "r²SCAN+rVV10": [1.2, 0.22, 0.03, -0.15], "optB88-vdW": [0.9, -0.09, -0.28, -0.46], "RPBE": [0.6, -0.38, -0.57, -0.75]}, "agreement": "The functionals disagree on the sign at 300 °C, where they differ by up to 0.60 eV, or 216% of its mean size.", "by_other_methods": {"about": "Enthalpy at 298 K, partly from measurement. The gases and the solid's free atoms are in each method, in Gaussians, with rev-vdW-DF2's vibrations. The atoms condense by their elements' measured enthalpies of sublimation (CRC Handbook, 2000), and a compound forms from its elements in rev-vdW-DF2. It has no spin–orbit coupling, whose lowering of a heavy atom would put deposition further downhill. No rate or simulation uses it. Against the tabulated enthalpies of 12 reductions of gaseous halides and oxides by H₂, the mean absolute error was 0.46 eV (20% of the mean size) in ωB97M-V, 0.55 (23%) in ωB97M(2) and 0.35 (15%) in CCSD(T). So ωB97M-V missed our pass mark (0.5 eV and 15%). On the 26 reactions by which the slabs' methods were checked, the mean absolute error was 0.72 eV (21% of the mean size) in ωB97M-V, 0.85 (25%) in ωB97M(2) and 0.32 (9.4%) in CCSD(T). On the 3 that burn ligands, the mean absolute error was 1.68 eV (2.7% of the mean size) in ωB97M-V, 1.68 (2.7%) in ωB97M(2) and 0.32 (2.1%) in CCSD(T) (on the 1 that gave a value). No scored case had Rh or Ir. The double hybrid ωB97M(2) can break down on Ni and Co complexes: it gives 4.0 eV for Ni(CO)4 → Ni + 4 CO, over twice CCSD(T)'s 1.9. No scored case had Co.", "enthalpy_at_25_°C_eV": {"ωB97M-V": 0.44, "ωB97M(2)": 2.22}}}, "doses": [{"dose": "CoCp2", "sum": "CoCp2(g) + 20/7 CCHCC* → Co(s) + 15/7 CpH(g) + 75/7 C*", "steps": [{"step": "CoCp2(g) → CoCp2*", "rev-vdW-DF2": [-1.39, 0.0, 3.8, 3.7, 3.7], "r²SCAN+rVV10": [-1.31, 0.0, 3.8, 3.7, 3.7], "optB88-vdW": [-1.42, 0.0, 3.8, 3.7, 3.7], "RPBE": [-0.11, 0.0, -0.6, -0.5, -0.4]}, {"step": "CoCp2* → Co(cyclo[CCHCHCHCH])(Cp)* + H*", "rev-vdW-DF2": [-1.62, 0.27, 11.1, 11.3, 11.5], "r²SCAN+rVV10": [-1.8, 0.34, 10.3, 10.6, 10.9], "optB88-vdW": [-1.44, 0.4, 9.7, 10.2, 10.5], "RPBE": [-0.49, 0.69, 6.6, 7.6, 8.3], "bonds_at_the_saddle": "C–H 1.52 Å", "log10_prefactor": 13.7}, {"step": "Co(cyclo[CCHCHCHCH])(Cp)* → Co(Cp)* + cyclo[CCHCHCHCH]*", "rev-vdW-DF2": [0.67, 0.8, 4.9, 6.3, 7.4], "r²SCAN+rVV10": [0.78, 0.78, 5.6, 7.0, 7.9], "optB88-vdW": [0.64, 0.76, 5.3, 6.7, 7.6], "RPBE": [0.47, 0.68, 6.1, 7.4, 8.3], "bonds_at_the_saddle": "Co–C 2.89 Å", "log10_prefactor": 13.3}, {"step": "Co(Cp)* → Co* + (Cp)*", "rev-vdW-DF2": [0.11, 0.52, 7.3, 8.1, 8.6], "r²SCAN+rVV10": [0.1, 0.55, 7.0, 7.9, 8.5], "optB88-vdW": [0.24, 0.66, 5.8, 6.9, 7.6], "RPBE": [0.72, 1.23, -0.3, 1.8, 3.3], "bonds_at_the_saddle": "Co–C 2.63 Å", "log10_prefactor": 12.6}, {"step": "CCHCC* → CHC* + C2*", "times": "20/7", "rev-vdW-DF2": [0.23, 1.18, 1.1, 3.3, 4.8], "r²SCAN+rVV10": [0.07, 1.17, 1.2, 3.4, 4.9], "optB88-vdW": [0.24, 1.2, 0.9, 3.1, 4.6], "RPBE": [0.28, 1.25, 0.4, 2.7, 4.3], "bonds_at_the_saddle": "C–C 1.99 Å", "log10_prefactor": 13.7}, {"step": "CHC* → C2* + H*", "times": "18/7", "rev-vdW-DF2": [0.48, 1.22, 1.7, 3.8, 5.3], "r²SCAN+rVV10": [0.34, 1.28, 1.1, 3.3, 4.9], "optB88-vdW": [0.49, 1.25, 1.4, 3.5, 5.1], "RPBE": [0.53, 1.31, 0.8, 3.1, 4.7], "bonds_at_the_saddle": "C–H 1.69 Å", "log10_prefactor": 14.6}, {"step": "cyclo[CCHCHCHCH]* + H* → (Cp)*", "rev-vdW-DF2": [-0.62, 0.5, 8.3, 9.3, 9.9], "r²SCAN+rVV10": [-0.69, 0.68, 6.4, 7.7, 8.6], "optB88-vdW": [-0.66, 0.51, 8.2, 9.2, 9.9], "RPBE": [-0.69, 0.52, 8.1, 9.1, 9.7], "bonds_at_the_saddle": "C–H 1.81 Å", "log10_prefactor": 13.7}, {"step": "C2* → 2 C*", "times": "38/7", "rev-vdW-DF2": [0.29, 1.45, -2.0, 0.7, 2.5], "r²SCAN+rVV10": [1.29, 2.15, -9.4, -5.5, -2.7], "optB88-vdW": [0.31, 1.49, -2.4, 0.3, 2.2], "RPBE": [0.58, 1.64, -4.0, -1.0, 1.1], "bonds_at_the_saddle": "C–C 1.90 Å", "log10_prefactor": 13.4}, {"step": "CHC* + C* → CCHC*", "times": "1/7", "rev-vdW-DF2": [-0.11, 0.97, 2.7, 4.5, 5.8], "r²SCAN+rVV10": [-0.18, 0.95, 3.0, 4.7, 6.0], "optB88-vdW": [-0.13, 0.97, 2.7, 4.5, 5.7], "RPBE": [-0.26, 0.94, 3.0, 4.8, 6.0], "bonds_at_the_saddle": "C–C 2.02 Å", "log10_prefactor": 13.0}, {"step": "CCHC* + CHC* → CCHCCHC*", "times": "1/7", "rev-vdW-DF2": [-0.32, 0.9, 3.4, 5.1, 6.3], "r²SCAN+rVV10": [-0.24, 0.93, 3.1, 4.8, 6.0], "optB88-vdW": [-0.35, 0.89, 3.5, 5.1, 6.3], "RPBE": [-0.33, 0.94, 3.0, 4.7, 6.0], "bonds_at_the_saddle": "C–C 2.08 Å", "log10_prefactor": 13.0}, {"step": "CCHCCHC* + H* → CCHCHCHC*", "times": "1/7", "rev-vdW-DF2": [-0.49, 0.49, 8.0, 8.9, 9.6], "r²SCAN+rVV10": [-0.73, 0.57, 7.1, 8.2, 9.0], "optB88-vdW": [-0.69, 0.51, 7.7, 8.7, 9.4], "RPBE": [-1.01, 0.52, 7.7, 8.7, 9.3], "bonds_at_the_saddle": "C–H 1.63 Å", "log10_prefactor": 13.2}, {"step": "CCHCHCHC* + H* → CHCHCHCHC*", "times": "1/7", "rev-vdW-DF2": [0.33, 0.59, 6.9, 8.0, 8.8], "r²SCAN+rVV10": [0.3, 0.72, 5.5, 6.8, 7.8], "optB88-vdW": [0.4, 0.66, 6.1, 7.4, 8.3], "RPBE": [0.6, 0.86, 4.0, 5.6, 6.8], "bonds_at_the_saddle": "C–H 1.60 Å", "log10_prefactor": 13.2}, {"step": "CHCHCHCHC* + H* → CHCHCHCHCH*", "times": "1/7", "rev-vdW-DF2": [0.18, 0.5, 7.9, 8.9, 9.5], "r²SCAN+rVV10": [-0.11, 0.57, 7.2, 8.3, 9.0], "optB88-vdW": [0.21, 0.53, 7.7, 8.7, 9.4], "RPBE": [0.18, 0.55, 7.5, 8.5, 9.2], "bonds_at_the_saddle": "C–H 1.63 Å", "log10_prefactor": 13.3}, {"step": "CHCHCHCHCH* → (Cp)*", "times": "1/7", "rev-vdW-DF2": [-0.26, 0.53, 7.2, 8.2, 9.0], "r²SCAN+rVV10": [-0.16, 0.78, 4.5, 6.0, 7.1], "optB88-vdW": [-0.36, 0.5, 7.5, 8.5, 9.2], "RPBE": [-0.47, 0.46, 7.8, 8.8, 9.5], "bonds_at_the_saddle": "C–C 2.02 Å", "log10_prefactor": 12.9}, {"step": "(Cp)* + H* → CpH*", "times": "15/7", "rev-vdW-DF2": [0.6, 0.84, 3.9, 5.5, 6.6], "r²SCAN+rVV10": [0.61, 0.91, 3.1, 4.8, 6.0], "optB88-vdW": [0.55, 0.88, 3.5, 5.1, 6.3], "RPBE": [0.48, 0.85, 3.7, 5.3, 6.5], "bonds_at_the_saddle": "C–H 1.42 Å", "log10_prefactor": 12.8}, {"step": "CpH* → CpH(g)", "times": "15/7", "rev-vdW-DF2": [1.7, 1.7, -0.3, 2.8, 4.9], "r²SCAN+rVV10": [1.83, 1.83, -1.7, 1.6, 3.9], "optB88-vdW": [1.56, 1.56, 1.2, 4.0, 6.0], "RPBE": [0.16, 0.16, 13.0, 13.1, 13.1], "log10_prefactor": 17.7}, {"step": "Co* → Co(s)", "reaction_energy_eV": {"rev-vdW-DF2": -1.03, "r²SCAN+rVV10": -0.95, "optB88-vdW": -0.98, "RPBE": -0.94}}]}, {"dose": "(CH3)3CNH2", "sum": "5/7 (CH3)3CNH2(g) + 75/7 C* → 5/7 CH3C(CH2)NH2(g) + 20/7 CCHCC*", "steps": [{"step": "(CH3)3CNH2(g) → (CH3)3CNH2*", "times": "5/7", "rev-vdW-DF2": [-1.14, 0.0, 5.0, 4.9, 4.9], "r²SCAN+rVV10": [-1.28, 0.0, 5.0, 4.9, 4.9], "optB88-vdW": [-1.21, 0.0, 5.0, 4.9, 4.9], "RPBE": [-0.12, 0.0, 1.3, 1.3, 1.3]}, {"step": "(CH3)3CNH2* → CH3C(CH2)(CH3)NH2* + H*", "times": "5/7", "rev-vdW-DF2": [0.1, 0.83, 5.0, 6.2, 7.2], "r²SCAN+rVV10": [0.05, 0.93, 3.9, 5.4, 6.4], "optB88-vdW": [0.23, 0.94, 3.8, 5.3, 6.4], "RPBE": [0.54, 1.17, 1.4, 3.3, 4.7], "bonds_at_the_saddle": "C–H 1.58 Å", "log10_prefactor": 13.6}, {"step": "CH3C(CH2)(CH3)NH2* → CH3C(CH)(CH3)NH2* + H*", "times": "5/7", "rev-vdW-DF2": [-0.27, 0.39, 10.2, 10.7, 11.1], "r²SCAN+rVV10": [-0.14, 0.55, 8.5, 9.3, 9.9], "optB88-vdW": [-0.2, 0.46, 9.4, 10.1, 10.6], "RPBE": [-0.13, 0.52, 8.8, 9.5, 10.1], "bonds_at_the_saddle": "C–H 1.61 Å", "log10_prefactor": 14.2}, {"step": "CH3C(CH)(CH3)NH2* → CH3C(C)(CH3)NH2* + H*", "times": "5/7", "rev-vdW-DF2": [-0.26, 0.28, 11.1, 11.5, 11.8], "r²SCAN+rVV10": [-0.13, 0.49, 8.8, 9.6, 10.2], "optB88-vdW": [-0.23, 0.31, 10.8, 11.2, 11.5], "RPBE": [-0.2, 0.38, 10.0, 10.6, 11.0], "bonds_at_the_saddle": "C–H 1.62 Å", "log10_prefactor": 14.0}, {"step": "CH3C(C)(CH3)NH2* → CH3C(C)(CH2)NH2* + H*", "times": "5/7", "rev-vdW-DF2": [0.3, 1.18, 1.5, 3.4, 4.8], "r²SCAN+rVV10": [0.29, 1.27, 0.5, 2.6, 4.1], "optB88-vdW": [0.44, 1.29, 0.4, 2.5, 4.0], "RPBE": [0.67, 1.43, -1.1, 1.2, 2.9], "bonds_at_the_saddle": "C–H 1.61 Å", "log10_prefactor": 13.8}, {"step": "CH3C(C)(CH2)NH2* → CH3C(CH2)NH2* + C*", "times": "5/7", "rev-vdW-DF2": [0.03, 0.58, 7.0, 8.0, 8.7], "r²SCAN+rVV10": [0.23, 0.75, 5.2, 6.5, 7.4], "optB88-vdW": [0.04, 0.62, 6.5, 7.6, 8.4], "RPBE": [0.18, 0.76, 5.0, 6.4, 7.3], "bonds_at_the_saddle": "C–C 2.01 Å", "log10_prefactor": 13.1}, {"step": "CH3C(CH2)NH2* → CH3C(CH2)NH2(g)", "times": "5/7", "rev-vdW-DF2": [1.53, 1.53, 2.5, 5.3, 7.2], "r²SCAN+rVV10": [1.63, 1.63, 1.5, 4.5, 6.5], "optB88-vdW": [1.43, 1.43, 3.6, 6.2, 8.0], "RPBE": [0.12, 0.12, 13.0, 13.1, 13.1], "log10_prefactor": 18.8}, {"step": "2 C* → C2*", "times": "40/7", "rev-vdW-DF2": [-0.29, 1.16, 1.1, 3.2, 4.8], "r²SCAN+rVV10": [-1.29, 0.87, 4.3, 5.9, 7.0], "optB88-vdW": [-0.31, 1.18, 0.9, 3.1, 4.6], "RPBE": [-0.58, 1.06, 2.2, 4.2, 5.5], "bonds_at_the_saddle": "C–C 1.90 Å", "log10_prefactor": 13.5}, {"step": "C2* + H* → CHC*", "times": "20/7", "rev-vdW-DF2": [-0.48, 0.74, 5.9, 7.3, 8.3], "r²SCAN+rVV10": [-0.34, 0.94, 3.8, 5.6, 6.8], "optB88-vdW": [-0.49, 0.76, 5.7, 7.1, 8.1], "RPBE": [-0.53, 0.78, 5.5, 7.0, 8.0], "bonds_at_the_saddle": "C–H 1.69 Å", "log10_prefactor": 13.9}, {"step": "CHC* + C2* → CCHCC*", "times": "20/7", "rev-vdW-DF2": [-0.23, 0.95, 2.9, 4.7, 5.9], "r²SCAN+rVV10": [-0.07, 1.1, 1.3, 3.3, 4.8], "optB88-vdW": [-0.24, 0.97, 2.7, 4.5, 5.8], "RPBE": [-0.28, 0.98, 2.6, 4.4, 5.7], "bonds_at_the_saddle": "C–C 1.99 Å", "log10_prefactor": 13.0}]}]}, "competing_reactions": {"fastest_steps_of_each_reactant_and_ligand": {"CoCp2*": [{"step": "CoCp2* → Co(cyclo[CCHCHCHCH])(Cp)* + H*", "values": "as above"}, {"step": "CoCp2* → CoCp2(g)", "rev-vdW-DF2": [1.39, 1.39, 3.7, 6.0, 7.7], "r²SCAN+rVV10": [1.31, 1.31, 4.5, 6.7, 8.3], "optB88-vdW": [1.42, 1.42, 3.4, 5.8, 7.4], "RPBE": [0.11, 0.11, 13.0, 13.1, 13.1], "log10_prefactor": 18.3}, {"step": "CoCp2* → Co(Cp)* + (Cp)*", "rev-vdW-DF2": [-1.57, 1.0, 3.2, 4.7, 5.8], "r²SCAN+rVV10": [-1.7, 0.91, 4.0, 5.4, 6.5], "optB88-vdW": [-1.46, 1.12, 1.8, 3.6, 4.9], "RPBE": [-0.71, 1.58, -3.0, -0.4, 1.5], "bonds_at_the_saddle": "Co–C 2.00 Å", "log10_prefactor": 13.5}], "(CH3)3CNH2*": [{"step": "(CH3)3CNH2* → (CH3)3CNH2(g)", "rev-vdW-DF2": [1.14, 1.14, 5.8, 7.7, 9.1], "r²SCAN+rVV10": [1.28, 1.28, 4.3, 6.5, 8.0], "optB88-vdW": [1.21, 1.21, 5.0, 7.1, 8.5], "RPBE": [0.12, 0.12, 13.0, 13.1, 13.1], "log10_prefactor": 17.7}, {"step": "(CH3)3CNH2* → CH3C(CH2)(CH3)NH2* + H*", "values": "as above"}], "(Cp)*": [{"step": "(Cp)* → CHCHCHCHCH*", "rev-vdW-DF2": [0.26, 0.79, 4.8, 6.2, 7.1], "r²SCAN+rVV10": [0.16, 0.94, 3.3, 4.9, 6.0], "optB88-vdW": [0.36, 0.86, 4.1, 5.6, 6.6], "RPBE": [0.47, 0.93, 3.3, 4.9, 6.1], "bonds_at_the_saddle": "C–C 2.02 Å", "log10_prefactor": 13.1}, {"step": "(Cp)* → cyclo[CCHCHCHCH]* + H*", "rev-vdW-DF2": [0.62, 1.12, 3.0, 4.9, 6.2], "r²SCAN+rVV10": [0.69, 1.36, 0.4, 2.7, 4.4], "optB88-vdW": [0.66, 1.16, 2.5, 4.5, 5.8], "RPBE": [0.69, 1.21, 2.0, 4.0, 5.5], "bonds_at_the_saddle": "C–H 1.81 Å", "log10_prefactor": 14.7}]}, "the_precursor_alone": {"about": "One dose and purge of the precursor on the clean face at 400 °C, in rev-vdW-DF2's simulation.", "gases_given_off_less_taken_up_per_nm2": {"H2(g)": 6.7, "CoCp2(g)": -1.6, "C2H2(g)": 0.017}, "left_on_each_nm2": {"C*": 4.5, "CCHCC*": 3.0}, "one_of_its_routes": "CoCp2(g) → Co(s) + 2 CCHCC* + 4 H2(g) + 2 C*", "steps": [{"step": "CoCp2(g) → CoCp2*", "values": "as above"}, {"step": "CoCp2* → Co(cyclo[CCHCHCHCH])(Cp)* + H*", "values": "as above"}, {"step": "Co(cyclo[CCHCHCHCH])(Cp)* → Co(Cp)* + cyclo[CCHCHCHCH]*", "values": "as above"}, {"step": "Co(Cp)* → Co* + (Cp)*", "values": "as above"}, {"step": "(Cp)* → CHCHCHCHCH*", "values": "as above"}, {"step": "cyclo[CCHCHCHCH]* → CHCHCHCHC*", "rev-vdW-DF2": [-0.53, 0.38, 8.8, 9.4, 9.9], "r²SCAN+rVV10": [-0.41, 0.42, 8.3, 9.0, 9.5], "optB88-vdW": [-0.5, 0.46, 7.9, 8.7, 9.3], "RPBE": [-0.4, 0.49, 7.5, 8.4, 9.0], "bonds_at_the_saddle": "C–C 1.86 Å", "log10_prefactor": 12.7}, {"step": "CHCHCHCHCH* → CHCHCHCHC* + H*", "rev-vdW-DF2": [-0.18, 0.32, 10.5, 11.0, 11.4], "r²SCAN+rVV10": [0.11, 0.69, 6.6, 7.8, 8.6], "optB88-vdW": [-0.21, 0.32, 10.5, 11.0, 11.4], "RPBE": [-0.18, 0.37, 10.0, 10.6, 11.0], "bonds_at_the_saddle": "C–H 1.63 Å", "log10_prefactor": 13.9}, {"step": "CHCHCHCHC* → CCHCHCHC* + H*", "times": "2", "rev-vdW-DF2": [-0.33, 0.26, 11.5, 11.9, 12.1], "r²SCAN+rVV10": [-0.3, 0.42, 9.8, 10.4, 10.9], "optB88-vdW": [-0.4, 0.25, 11.6, 11.9, 12.2], "RPBE": [-0.6, 0.25, 11.6, 11.9, 12.1], "bonds_at_the_saddle": "C–H 1.60 Å", "log10_prefactor": 14.1}, {"step": "CCHCHCHC* → CCHCCHC* + H*", "times": "2", "rev-vdW-DF2": [0.49, 0.98, 3.8, 5.4, 6.5], "r²SCAN+rVV10": [0.73, 1.3, 0.4, 2.6, 4.1], "optB88-vdW": [0.69, 1.2, 1.5, 3.5, 4.8], "RPBE": [1.01, 1.53, -2.0, 0.6, 2.4], "bonds_at_the_saddle": "C–H 1.63 Å", "log10_prefactor": 14.0}, {"step": "CCHCCHC* → CCHC* + CHC*", "times": "2", "rev-vdW-DF2": [0.32, 1.21, 1.0, 3.2, 4.7], "r²SCAN+rVV10": [0.24, 1.17, 1.5, 3.6, 5.1], "optB88-vdW": [0.35, 1.25, 0.6, 2.9, 4.5], "RPBE": [0.33, 1.27, 0.4, 2.7, 4.3], "bonds_at_the_saddle": "C–C 2.08 Å", "log10_prefactor": 13.8}, {"step": "CCHC* → CHC* + C*", "times": "2", "rev-vdW-DF2": [0.11, 1.08, 2.3, 4.3, 5.6], "r²SCAN+rVV10": [0.18, 1.13, 1.8, 3.8, 5.3], "optB88-vdW": [0.13, 1.1, 2.1, 4.1, 5.5], "RPBE": [0.26, 1.2, 1.0, 3.2, 4.7], "bonds_at_the_saddle": "C–C 2.02 Å", "log10_prefactor": 13.7}, {"step": "CHC* → C2* + H*", "times": "2", "values": "as above"}, {"step": "CHC* + C2* → CCHCC*", "times": "2", "values": "as above"}, {"step": "2 H* → H2*, with no saddle by assumption", "times": "4", "note": "Many starts of H2* fell apart as they relaxed on the learned potential PET-MAD, so the simulation lets it split and rejoin with no saddle, beside any path that has one. DFT didn't test that.", "reaction_energy_eV": {"rev-vdW-DF2": 0.81, "r²SCAN+rVV10": 0.94, "optB88-vdW": 0.78, "RPBE": 0.78}}, {"step": "H2* → H2(g)", "times": "4", "rev-vdW-DF2": [0.29, 0.29, 11.6, 12.0, 12.3], "r²SCAN+rVV10": [0.34, 0.34, 11.0, 11.6, 11.9], "optB88-vdW": [0.22, 0.22, 12.4, 12.7, 12.9], "RPBE": [0.02, 0.02, 13.0, 13.1, 13.1], "log10_prefactor": 14.6}, {"step": "Co* → Co(s)", "values": "as above"}]}, "by_thermodynamics": {"about": "Each reactant's most favourable overall reaction by itself or with the film, whatever its rate, among the calculated solids and this network's gases, by rev-vdW-DF2's free energy at 300 °C.", "CoCp2": {"reaction": "CoCp2(g) → Co(s) + 15/2 C(s) + 5/2 CH4(g)", "electronic energy, and free energy at 200, 300 and 400 °C with each gas at 1 bar, in eV": {"rev-vdW-DF2": [-4.98, -5.65, -5.78, -5.89], "r²SCAN+rVV10": [-5.1, -5.76, -5.89, -6.0], "optB88-vdW": [-5.12, -5.78, -5.91, -6.03], "RPBE": [-3.95, -4.61, -4.74, -4.86]}, "agreement": "The functionals agree on the sign at 300 °C, where they differ by up to 1.17 eV, or 21% of its mean size."}, "(CH3)3CNH2": {"reaction": "(CH3)3CNH2(g) → 5/4 C(s) + 1/2 N2(g) + 11/4 CH4(g)", "electronic energy, and free energy at 200, 300 and 400 °C with each gas at 1 bar, in eV": {"rev-vdW-DF2": [-0.53, -2.19, -2.48, -2.77], "r²SCAN+rVV10": [-0.49, -2.15, -2.44, -2.73], "optB88-vdW": [-0.62, -2.29, -2.58, -2.87], "RPBE": [-0.92, -2.58, -2.88, -3.17]}, "agreement": "The functionals agree on the sign at 300 °C, where they differ by up to 0.44 eV, or 17% of its mean size."}}, "decomposition_in_the_gas": {"method": "Single points in Gaussian bases in our DFT code, on PBE0-D3(BJ) structures, for the single steps that a search with the learned potential OrbMol-v2 found likeliest. Saddles have transition-state theory's rates, and bonds that break without one a ceiling, from rejoining at every collision. The rates are for 10 Pa of the vapour in 100 Pa of N2, and are forward ones alone, so less is lost where the products rejoin. Surfaces, chains and routes of several steps aren't counted, and can be far faster. Against 5 measured rates of silanes' and aluminium alkyls' eliminations at high pressure, the rates were off by a mean factor of 18.1 in ωB97M-V, 19.8 in PBE0-D3(BJ) and 86.0 in r²SCAN-D4. As free-energy barriers, in ωB97M-V, 8 differences between them of over 0.2 eV (0.68 on average) were 29% off, and 100% had the right sign. So ωB97M-V missed our pass mark (tenfold, with differences under 50% off and 85% right in sign). No transition metal's rate was checked, nor the slowing at low pressure. These rates aren't in the simulation.", "CoCp2": {"fastest_at_400_°C": "CoCp2 → CoCp + Cp", "doubts": ["Some of these results are doubtful; see the notes after them."], "log10 of a ceiling on the calculated channels' forward rate per second at 200, 300 and 400 °C": {"ωB97M-V": [-18.3, -11.6, -6.9], "PBE0-D3(BJ)": [-18.1, -11.4, -6.7], "r²SCAN-D4": [-22.8, -15.3, -10.0], "ωB97M(2)": [-30.3, -21.5, -15.3], "CCSD(T)": [-26.1, -18.1, -12.4]}, "notes_on_the_results": {"doubts": ["ωB97M-V's energy of CoCp2 → CoCp + Cp is 71 kJ/mol below CCSD(T)'s 435 (both electronic), so the main value is unsure.", "The energy of CoCp2 → CoCp + Cp by ωB97M(2) lies 68 kJ/mol outside the other functionals' 361 to 404 (all electronic). Either side may be wrong."]}}, "(CH3)3CNH2": {"fastest_at_400_°C": "(CH3)3CNH2 → CH3C(CH3)NH2 + CH3", "log10 of a ceiling on the calculated channels' forward rate per second at 200, 300 and 400 °C": {"ωB97M-V": [-17.9, -11.6, -7.0], "PBE0-D3(BJ)": [-16.1, -9.9, -5.6], "r²SCAN-D4": [-13.8, -7.9, -3.9], "ωB97M(2)": [-18.6, -12.3, -7.6], "CCSD(T)": [-18.3, -11.8, -7.1]}}}}, "simulated_growth": {"about": "Simulated every 25 °C. Growth is the metal's atoms a nm² in the last cycle, and counts from 0.15. It's unlimited, as in chemical vapour deposition, if it's over 30 or if a dose of the precursor by itself still deposits over a quarter as much after 200 to 1,900 s of it, on the shared steps, which lack any traps or routes that this cycle's add. That deposit may then still be changing, by tenfold or more. What one reactant deposits otherwise is named at about that share, and etching is a net loss of the metal. Such rates assume an endless supply of gas. Self-limited growth needn't be saturated, since the cycle may clear the residues that stop a reactant by itself. A window is where growth is self-limited, the metal's share of the deposit is within 9 at.% of the film's, the precursor doesn't go on depositing with its residues, and no foreign solid is named. One is named only if it's favoured at the end of every dose (in unlimited growth, of the precursor's), among the elements and the incomplete set of compounds, nearly all binary, that were calculated. The face also has to hold over one atom a nm² of each of its foreign elements, even if only in whole ligands, so a solid may be favoured within a window too. Of several, the one that gains most for each of its atoms is named, though another may be more stable. All four functionals put every checked deposition from a halide, a carbonyl or RuO4 too far uphill, by about half of its enthalpy's mean size, so a lack of growth, or etching, may be false even where they agree.", "doubt": "The precursor's carbon has no sink in the model's main runs, so any that stays shuts the face, and limits the growth by assumption. A lack of deposition by the precursor alone, or a window's upper end, is therefore no sign that it's stable. In the other limit, if its carbon can also become graphite with no barrier, which may be too easy, the precursor alone first goes on depositing at 200 °C in rev-vdW-DF2. Only bare C atoms and chains become graphite, so any other fragments can jam the face, and delay that by over 100 K. Near or below the simulated amounts of C*, DFT's layers rebuild the face or react, so their saturation is unsure, and a real face may go on reacting.", "rev-vdW-DF2": {"outcomes": {"50 to 650 °C": "no growth of Co, with solid C favoured"}, "°C": [100, 150, 200, 250, 300, 350, 400], "Co in a cycle": [0, 0, 0, 0, 0, 0, 0], "Co from the precursor alone, with no sink for its carbon": [0.0098, 0, 0, 0, 0, 0, 0], "Co from the precursor alone, if its residues can form solids, and its carbon graphite, with no barrier": [0.0098, 0, 0.82, 2.5, 12, 330, 4500], "C left in broken ligands by its first dose": [10, 15, 16, 16, 16, 16, 16], "at_400_°C_where_the_cycles_give_no_growth": {"left_on_each_nm2": {"C*": 6.6, "CCHCC*": 2.3}}}, "r²SCAN+rVV10": {"outcomes": {"50 to 650 °C": "no growth of Co, with solid C favoured"}, "°C": [100, 150, 200, 250, 300, 350, 400], "Co in a cycle": [0, 0, 0, 0, 0, 0, 0], "Co from the precursor alone, with no sink for its carbon": [0, 0.0078, 0, 0, 0, 0, 0], "Co from the precursor alone, if its residues can form solids, and its carbon graphite, with no barrier": [0, 0.0078, 0, 0.51, 3.3, 38, 400], "C left in broken ligands by its first dose": [9.5, 11, 16, 16, 16, 17, 17], "at_400_°C_where_the_cycles_give_no_growth": {"left_on_each_nm2": {"CCHCC*": 4.0, "C*": 0.89, "C2*": 0.098}, "most_limiting_step": "The face is still slowly filling with C, of which the doses remove less than they bring."}}, "optB88-vdW": {"outcomes": {"50 to 650 °C": "no growth of Co, with solid C favoured"}, "°C": [100, 150, 200, 250, 300, 350, 400], "Co in a cycle": [0, 0, 0, 0, 0, 0, 0], "Co from the precursor alone, with no sink for its carbon": [0, 0, 0, 0, 0, 0, 0], "Co from the precursor alone, if its residues can form solids, and its carbon graphite, with no barrier": [0, 0, 0, 1.4, 4.7, 63, 670], "C left in broken ligands by its first dose": [11, 16, 16, 16, 16, 16, 16], "at_400_°C_where_the_cycles_give_no_growth": {"left_on_each_nm2": {"C*": 4.9, "CCHCC*": 2.9}}}, "RPBE": {"outcomes": {"50 to 525 °C": "no growth of Co", "550 to 650 °C": "no growth of Co, with solid C favoured"}, "°C": [100, 150, 200, 250, 300, 350, 400], "Co in a cycle": [0, 0, 0, 0, 0, 0, 0], "Co from the precursor alone, with no sink for its carbon": [0, 0, 0, 0, 0, 0, 0], "Co from the precursor alone, if its residues can form solids, and its carbon graphite, with no barrier": [0, 0, 0, 0, 0, 0, 0], "C left in broken ligands by its first dose": [0, 0, 0, 0, 0, 0, 0], "at_400_°C_where_the_cycles_give_no_growth": {"left_on_each_nm2": {"C*": 0.13}, "most_limiting_step": "CoCp2* → Co(cyclo[CCHCHCHCH])(Cp)* + H*, in the dose and purge of CoCp2. Its barrier on the bare face is 0.69 eV. Made ten times faster both ways, it raises the growth a few cycles later from 0.00016 to 0.0016, the most of 30 tried that pile up no residue. Over the last 20 of 200 more cycles the mean growth is 0.00076 with that haste, and 0.00015 without."}}, "rev-vdW-DF2, if every adsorbate crowds every other": {"50 to 650 °C": "no growth of Co, with solid C favoured"}}, "one_simulated_cycle": {"about": "Cycle 100 of rev-vdW-DF2's simulation at 400 °C, on each nm². Only the largest amounts are given.", "doses": [{"dose": "CoCp2", "gases_given_off_less_taken_up": {}, "left_after_its_purge": {"C*": 6.5, "CCHCC*": 2.3}}, {"dose": "(CH3)3CNH2", "gases_given_off_less_taken_up": {}, "left_after_its_purge": {"C*": 6.6, "CCHCC*": 2.3}}]}, "simulated_window_up_to_400_°C": {"rev-vdW-DF2": "none", "r²SCAN+rVV10": "none", "optB88-vdW": "none", "RPBE": "none", "agreement": "No functional has one.", "rev-vdW-DF2, if every adsorbate crowds every other": "none", "rev-vdW-DF2, if the steps whose tops weren't found have no barrier": "none"}}